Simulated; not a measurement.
{"formula": "Ca2LaAg4", "space_group": "Immm", "property": "plasma frequency and Fermi velocity", "method": {"name": "r²SCAN", "program": "The DFT code and BoltzTraP2 26.3.1", "known_error": "In our tests on 28 metals, its plasma frequencies missed the measured ones by 13% in the median and were mostly too high, most of all in the magnets Fe and FeSn, at 1.7 and 2.6 times the measured."}, "notes": ["BoltzTraP2 interpolated the bands from 507 irreducible k-points. The sums over the Fermi surface are at 300 K, without spin–orbit coupling. The plasma frequency is Drude's, unscreened. All electrons are taken to have one mean free path λ, which isn't calculated. Correlations that make electrons heavier are left out."], "values": {"plasma_frequency_eV": 3.97, "rms_fermi_velocity_1e5_m_per_s": 5.21, "resistivity_times_mean_free_path_1e-16_ohm_m2": 17.6, "lowest_plasma_frequency_eV": 3.39, "highest_plasma_frequency_eV": 4.27, "resistivity_times_mean_free_path_along_best_axis_1e-16_ohm_m2": 14.9, "resistivity_times_mean_free_path_along_worst_axis_1e-16_ohm_m2": 23.3}, "structure": {"cell": {"a": 3.937, "b": 4.653, "c": 19.947}, "sites": [["Ca", "4i", 0, 0, 0.3113], ["La", "2b", 0, 0.5, 0.5], ["Ag", "4i", 0, 0, 0.1456], ["Ag", "4j", 0.5, 0, 0.4317]], "relaxed_in": "r²SCAN", "starting_structure": "a calculated one from the Alexandria database"}, "ground_state": {"method": "r²SCAN", "program": "dft", "energy_above_hull_meV_per_atom": 26, "magnetic_order": "none"}, "notes_on_the_results": {"notes": ["The plasma frequency is 4.27 eV along b, 4.20 along c and 3.39 along a, with a root mean square of 3.97. On their own k-mesh, these sums have 0.58 states per eV and atom at the Fermi level.", "The resistivity times λ is 14.9 × 10⁻¹⁶ Ω m² along b, 16.5 along c and 23.3 along a, with a harmonic mean of 17.6."]}, "run_times": {"this_property": ["r²SCAN single point with band energies (7 atoms, 240 k-points, bands at 76 k-points): 20 s on 4 vCPUs (AMD EPYC).", "r²SCAN single point with band energies, 4 runs (7 atoms, 240 k-points): from 11 s (bands at 214 k-points) to 19 s (bands at 320 k-points) on 16 vCPUs (AMD EPYC), summing to 61 s.", "BoltzTraP2, band interpolation and Boltzmann transport, 3 runs (7 atoms, 7 bands): from 7 s (76 irreducible k-points) to 10 s (507 irreducible k-points) on 4 vCPUs (AMD EPYC), summing to 24 s.", "Together these used 19 vCPU-minutes."]}}